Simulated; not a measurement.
{"material": "amorphous Ge₃₄Te₄₀Se₂₆", "family": "infrared chalcogenide glasses", "design": {"base": "Se", "second": "Ge", "second_percent": 34, "third": "Te", "third_percent": 40, "fourth": null, "fourth_percent": 0}, "nominal_atomic_percent": {"Ge": 34.0, "Se": 26.0, "Te": 40.0}, "method": "One cell of this glass, which learned potentials quenched from the melt and DFT then relaxed. One cell's values scatter about the glass's. The melts were cooled under a load, which was chosen to bring six trial glasses near their measured densities. So fast a quench leaves more disorder than a real glass has, and the composition may really crystallise or unmix. VASP then calculated the cells in r²SCAN+rVV10 at one k-point, without spin. A cell counts as relaxed if no force is over 0.15 eV/Å. A learned potential proposes how the ions follow a strain or a field, and directions in which it slides are pinned. That can leave one cell's modulus a fifth too high. The moduli are Voigt's averages, an upper bound. Neighbours are counted within 0.4 Å of the sum of their covalent radii but not across four-membered rings, and their means are over the atoms. The mean bond length averages each kind of bond's median. The formation energy is from the elements' crystals and molecules, whose runs had their own cutoff and k-meshes, with no correction. The electrons' responses are plain r²SCAN's. The spectrum is of independent electrons on a finer mesh, with the empty bands raised by HSE06's shift. Tauc's line is fitted where α is 100,000 to 400,000 per cm. The index is at 1550 nm, from that spectrum alone. The index leaves out the defects' absorption, below the Tauc gap or under 0.25 eV in r²SCAN. A nearly gapless cell's index can be a fifth from the others'.", "check_against_measurements": {"summary": "Against measurements on chalcogenide films and glasses, this method's mean error, and its root-mean-square error in a change, were: density 3% low and 4% (32 cases, and 1 with no value); Young's modulus 14% low and 20% (32 cases); index 7% high and 11% (18 cases); dielectric constant κ 4% high and 24% (8 cases, and 2 with no value); Tauc gap 22% low and 29% (27 cases). Over amorphous materials of all sorts, they were 1% high and 2% for 50 bond lengths, and 1% high and 13% for 53 coordination numbers. Between like materials the Tauc gap did no better than predicting no change. There were too few cases to judge dielectric constant κ. No formation energy or thermal conductivity was compared.", "properties": {"density": {"bar": "met", "least_change_taken_as_resolved": "10%"}, "Young's modulus": {"bar": "missed, with an error in a change of 20%, against a bar of 13% and 44% for predicting no change", "least_change_taken_as_resolved": "22%"}, "refractive index": {"bar": "missed, with an error in a change of 11%, against a bar of 3.5% and 22% for predicting no change", "least_change_taken_as_resolved": "13%"}, "mean bond length": {"bar": "missed, with an error in a change of 2.7% among films, against a bar of 2% and 22% for predicting no change", "least_change_taken_as_resolved": "4%"}, "mean coordination number": {"bar": "missed, with an error in a change of 13% (15% among films), against a bar of 10% and 69% for predicting no change", "least_change_taken_as_resolved": "17%"}}, "failed": {"Tauc gap, between like materials": "an error in a change of 29%, against a bar of 9% and 24% for predicting no change"}}, "atoms_in_the_cell": {"Ge": 34, "Se": 26, "Te": 40}, "density_g_per_cm3": 4.994, "youngs_modulus_gpa": 18.395, "mean_coordination": 2.72, "mean_bond_length_angstrom": 2.572, "formation_energy_ev_per_atom": -0.032, "bulk_modulus_gpa": 16.729, "shear_modulus_gpa": 6.985, "failures": [], "structure_from_the_learned_potential": {"cubic_cell_side_angstrom": 14.699, "positions_angstrom": {"Ge": [[14.111, 10.184, 8.838], [0.507, 12.113, 6.606], [14.332, 5.761, 3.958], [3.819, 12.686, 5.336], [5.894, 7.481, 10.746], [9.43, 13.6, 12.667], [5.546, 10.359, 2.537], [7.606, 13.603, 4.049], [10.908, 13.719, 1.383], [4.578, 7.139, 1.358], [10.075, 11.342, 3.72], [8.919, 5.976, 12.649], [3.064, 6.294, 8.285], [8.075, 0.372, 7.853], [3.231, 5.014, 1.168], [13.876, 6.563, 10.662], [10.724, 0.375, 5.846], [6.609, 6.12, 6.991], [13.528, 8.383, 0.766], [11.254, 3.24, 3.544], [2.498, 0.256, 11.158], [8.103, 2.479, 13.758], [3.894, 4.548, 5.293], [3.423, 13.638, 3.053], [1.353, 10.948, 12.623], [2.567, 2.422, 2.645], [12.788, 13.781, 12.072], [1.786, 7.225, 13.667], [10.434, 4.626, 0.409], [6.021, 13.634, 10.701], [10.538, 5.931, 5.792], [5.956, 1.422, 10.897], [7.815, 2.973, 5.322], [14.18, 2.382, 10.635]], "Se": [[8.516, 0.257, 14.444], [3.787, 1.926, 10.02], [2.589, 8.457, 0.833], [10.301, 5.437, 3.455], [3.054, 5.243, 13.489], [7.772, 2.105, 9.628], [8.158, 3.645, 1.099], [4.519, 3.007, 1.46], [8.736, 12.377, 2.028], [1.359, 11.58, 8.789], [9.385, 1.637, 3.934], [3.98, 6.139, 10.555], [11.118, 12.419, 13.869], [3.072, 2.357, 4.955], [1.596, 0.283, 2.284], [6.431, 13.279, 8.404], [14.305, 6.47, 14.274], [5.039, 8.154, 3.501], [6.426, 1.283, 6.155], [5.893, 2.697, 12.894], [3.746, 12.87, 11.031], [4.66, 4.382, 7.547], [10.683, 14.659, 10.984], [1.081, 4.035, 1.788], [1.869, 8.682, 11.807], [9.503, 12.725, 5.644]], "Te": [[0.963, 14.577, 6.004], [9.199, 8.199, 6.27], [1.79, 0.576, 13.66], [6.41, 5.079, 4.323], [10.113, 3.573, 12.471], [0.243, 7.736, 8.389], [12.109, 2.665, 1.22], [0.348, 0.087, 9.723], [9.774, 8.054, 9.405], [6.106, 11.432, 5.017], [12.144, 2.598, 9.101], [10.439, 10.751, 9.356], [11.635, 5.283, 9.647], [12.811, 11.175, 6.782], [9.249, 4.088, 7.205], [7.747, 5.694, 10.323], [6.32, 8.588, 13.051], [4.648, 8.248, 7.069], [10.736, 7.863, 12.52], [2.168, 6.473, 4.892], [7.488, 11.95, 12.044], [4.524, 13.861, 13.96], [13.739, 1.674, 13.129], [12.975, 2.674, 5.376], [13.066, 6.018, 6.443], [12.444, 11.783, 2.827], [0.931, 4.501, 10.366], [10.922, 8.309, 0.585], [13.934, 8.386, 3.347], [8.878, 9.032, 3.585], [3.459, 14.209, 7.357], [12.826, 14.693, 4.193], [6.996, 6.303, 14.492], [12.643, 10.621, 10.987], [14.264, 10.737, 14.563], [5.571, 14.369, 1.857], [5.976, 9.508, 9.128], [2.174, 10.64, 5.212], [2.738, 11.252, 2.233], [3.745, 11.138, 14.229]]}}, "structure_relaxed_by_dft": {"cubic_cell_side_angstrom": 14.738, "positions_angstrom": {"Ge": [[14.128, 10.232, 8.872], [0.539, 12.286, 6.821], [14.394, 5.642, 3.796], [3.764, 12.753, 5.311], [5.937, 7.676, 10.714], [9.557, 13.53, 12.6], [6.233, 10.029, 2.593], [7.349, 13.712, 4.047], [10.545, 13.849, 1.18], [4.507, 7.084, 1.308], [9.744, 11.416, 3.636], [8.85, 6.008, 12.699], [3.122, 6.403, 8.195], [8.114, 0.452, 7.861], [3.149, 5.027, 0.934], [14.278, 6.38, 10.431], [10.67, 0.202, 5.846], [6.671, 6.159, 7.088], [13.59, 8.416, 0.861], [11.341, 3.19, 3.557], [2.477, 0.11, 11.193], [8.053, 2.453, 13.748], [3.99, 4.616, 5.228], [3.25, 13.687, 3.074], [1.399, 11.171, 12.883], [2.518, 2.488, 2.616], [13.156, 14.098, 12.303], [1.757, 7.382, 13.584], [10.278, 4.582, 0.378], [5.987, 13.626, 10.656], [10.809, 5.723, 6.12], [5.909, 1.343, 10.916], [7.883, 3.018, 5.338], [14.313, 2.363, 10.41]], "Se": [[8.392, 0.147, 14.261], [3.703, 1.798, 10.011], [2.633, 8.527, 0.756], [10.525, 5.443, 3.73], [2.925, 5.329, 13.293], [7.78, 2.063, 9.745], [8.028, 3.542, 1.086], [4.457, 3.058, 1.379], [8.405, 12.544, 2.006], [1.529, 11.353, 8.815], [9.432, 1.637, 3.946], [3.887, 6.548, 10.491], [10.871, 12.218, 14.054], [3.174, 2.408, 4.893], [1.477, 0.37, 2.338], [6.483, 13.324, 8.342], [14.348, 6.589, 14.264], [5.052, 7.99, 3.477], [6.437, 1.393, 6.225], [5.813, 2.598, 12.927], [3.759, 12.782, 11.084], [4.738, 4.468, 7.525], [10.968, 14.704, 11.11], [1.038, 4.073, 1.649], [1.777, 8.984, 11.824], [9.344, 12.781, 5.626]], "Te": [[1.111, 0.019, 6.294], [9.832, 8.079, 6.753], [1.911, 0.626, 13.681], [6.544, 5.187, 4.305], [10.058, 3.549, 12.476], [14.652, 7.786, 8.036], [12.061, 2.668, 1.176], [0.139, 14.518, 9.965], [9.79, 8.364, 9.621], [6.021, 11.455, 5.009], [12.096, 2.587, 9.118], [10.68, 10.99, 9.84], [11.813, 5.208, 9.977], [12.79, 11.664, 7.128], [9.342, 3.911, 7.336], [7.714, 5.833, 10.262], [6.5, 8.71, 13.053], [4.77, 8.328, 7.008], [10.904, 7.739, 12.653], [2.189, 6.462, 4.687], [7.5, 11.965, 11.946], [4.555, 13.853, 14.027], [14.037, 2.056, 12.992], [13.186, 2.656, 5.298], [13.411, 5.293, 6.508], [12.194, 11.902, 2.794], [1.093, 4.312, 9.582], [10.991, 8.267, 0.697], [14.058, 8.355, 3.454], [8.589, 9.109, 3.671], [3.671, 14.253, 7.405], [12.815, 14.174, 4.326], [6.78, 6.383, 14.553], [13.03, 10.598, 11.213], [14.228, 10.789, 14.714], [5.393, 14.554, 1.888], [6.071, 9.689, 9.046], [1.981, 10.791, 5.216], [2.445, 11.338, 2.301], [3.772, 11.135, 14.463]]}}, "run_times": ["melt and quench on a learned NEP in LAMMPS, and an anneal on PET-MAD-S 1.6, 6 runs (100 atoms): 682 to 1,798 s each on 4 vCPUs (AMD EPYC, Intel Xeon).", "r²SCAN+rVV10 relaxation in VASP, 6 runs (100 atoms): 418 to 1,902 s each on 16 vCPUs (AMD EPYC, Intel Xeon).", "r²SCAN response to a field in VASP, 4 runs (100 atoms): 1,460 to 2,860 s each on 16 vCPUs (AMD EPYC, Intel Xeon).", "r²SCAN+rVV10 force constants in VASP, 4 runs (100 atoms): 456 to 857 s each on 16 vCPUs (AMD EPYC).", "r²SCAN+rVV10 elastic constants in VASP, 6 runs (100 atoms): 778 to 1,142 s each on 16 vCPUs (AMD EPYC, Intel Xeon).", "HSE06 levels in VASP, 4 runs (100 atoms): 189 to 277 s each on 16 vCPUs (AMD EPYC, Intel Xeon).", "r²SCAN optical spectrum in VASP, 4 runs (100 atoms): 441 to 897 s each on 16 vCPUs (AMD EPYC, Intel Xeon)."]}